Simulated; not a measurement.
{"step": "SiCl3N(C(CH3)(NCH(CH3)2))(CH(CH3)2)* → iPr-amd* + SiCl3*", "abbreviations": {"iPr-amd": "N,N'-diisopropylacetamidinate, C8H17N2"}, "face": "NiSi(010)", "about": "Part of a network of reactions for the thermal atomic layer deposition of NiSi on itself. The slab was cut from the crystal at rev-vdW-DF2's lattice (a = 5.156, b = 3.364, c = 5.600 Å), and is 6.7 Å thick, with its lowest 40% of atoms held and Ni and Si outermost. In rev-vdW-DF2 its surface energy is 16% above that of the lowest face that was tried, (111), at chemical potentials midway between those of the film's equilibria with its two neighbouring solids. In rev-vdW-DF2's tests of this slab with Cl, CO and an adatom, a finer k-mesh than the energies' moved an energy of adsorption by up to 0.01 eV (0.9%), a wider cell (where the site was the same) by 0.05 eV (3.9%), and more held layers by 0.03 eV (2.3%), where the percentages are of those energies' mean size. Large adsorbates in the wide cell also shift the top atoms sideways, by up to 0.5 Å, which those tests don't cover. ", "method": "Plane-wave PAW DFT in our DFT code. rev-vdW-DF2 made the structures and vibrations, from starts that learned potentials proposed, and r²SCAN+rVV10, optB88-vdW and RPBE are single points on those structures. optB88-vdW is close kin to rev-vdW-DF2, so their agreement shows little, and RPBE has no dispersion, so it binds large fragments too weakly. A star marks what is adsorbed. Each fragment is alone in its cell on a clean face, where a film that grows is crowded and rough. Energies are electronic, with no zero-point energy unless they say so. The slab is Ni60Si60, with its lowest 48 atoms held, in a cell of 1.73 nm² by 25 Å, with a dipole correction. Its k-mesh is 2×2 shifted for structures and 3×3 shifted for energies, which are extrapolated from a Gaussian smearing of 0.2 eV. Each energy had a search for lower electronic states. rev-vdW-DF2's also tested for a magnet, and the other methods have spin only where it found one. Wavenumbers are with the slab held still, so by the reduced mass the stretch of a bond to one of its atoms is too low, by up to about half where that atom is much the lighter. Reactants and products are each at their lowest found, and apart, from runs that aren't among those timed here. For a metal complex that any cycle doses, a whole silane, H2, O2, O3 and N2O, that is only among the forms in which it lands from the gas. Free molecules and solids were relaxed in rev-vdW-DF2 too, in cells and meshes of their own, and each method has one cutoff for them and the slab. Atoms count as bonded within 1.22 times the sum of their covalent radii plus 0.1 Å, and hollows of different stacking aren't told apart.", "search": "The learned potential PET-MAD began 36 scans and 80 guesses with the bonds half made, and refined the lowest. Another learned potential climbed from 32 copies of the lowest tops. DFT tried 3 of the lowest paths, and a lower one may exist. Moves between sites and conformers are taken to be faster than the step. One calculator jumped between all these structures, which is the likely cause of any warning on its trajectory's energy.", "known_errors": ["Against 15 barriers of small molecules on Ru, Rh, Ir and NiAl, derived from measurements (three are those of functionals that match molecular beams, one of them RPBE), the mean absolute error was 0.41 eV (46% of the mean size) in rev-vdW-DF2, 0.50 (55%) in r²SCAN+rVV10, 0.35 (39%) in optB88-vdW and 0.16 (18%) in RPBE. On average rev-vdW-DF2 put the 7 from the gas 0.56 eV (77%) too low, the 5 splittings on the surface 0.29 eV (31%) too low and the 3 recombinations 0.28 eV (22%) too high. In rev-vdW-DF2, 29 differences between them of over 0.2 eV (0.87 on average) were 58% off, and 86% had the right sign. So rev-vdW-DF2 missed our pass mark (0.2 eV and 25%, with differences under 50% off and 85% right in sign). RPBE met it. Trends between faces are barely tested. No measured case had a halogen, a precursor or a large ligand, or was on Mo or a silicide.", "A random 162 steps were searched again on PET-MAD alone, about three times as hard and from another seed. In rev-vdW-DF2 its top was over 0.1 eV lower (about 14% of a typical barrier) in 24, and that much higher in 11. Only 10 of the lower ones were converged saddles that lead to the products, and those were at most 0.5 eV lower.", "As a test of the program alone, VASP made r²SCAN+rVV10 single points on the same structures for 1099 steps of smaller fragments without spin. Its barriers differed from our DFT code's by a mean 0.004 eV (0.6% of their mean size), and by at most 0.03."], "outcome": "On the lowest proposed path DFT couldn't converge this step's saddle, so the barrier is only an estimate, which may be too high or too low. The top is no stationary point: DFT relaxed it with its reacting coordinates held where PET-MAD's path was highest, and with springs on any other bond within the adsorbate that was about to part. Its distances from the slab were held too, as a first relaxation slid away from that point or was otherwise unsound. ", "reaction_energy_eV": {"rev-vdW-DF2": -1.43, "r²SCAN+rVV10": -1.57, "optB88-vdW": -1.42, "signs": "agree"}, "in_rev-vdW-DF2": {"apart": {"SiCl3N(C(CH3)(NCH(CH3)2))(CH(CH3)2)*": "C to 1 Si; N to 1 Si", "iPr-amd*": "N to 1 Si (×2)", "SiCl3*": "Si to 1 Si; Cl to 1 Ni"}, "at_the_top": {"bonds_to_the_slab_Å": {"C5–Si(s)": [1.97], "N6–Si(s)": [1.78], "N17–Si(s)": [2.31], "Cl30–Ni(s)": [2.54]}, "own_bonds_Å": {"C1–C5": 1.52, "C5–N6": 1.43, "N6–C7": 1.5, "C7–C9": 1.53, "C7–C13": 1.53, "C5–N17": 1.63, "N17–C18": 1.5, "C18–C20": 1.53, "C18–C24": 1.54, "N17–Si28": 1.76, "Si28–Cl29": 2.04, "Si28–Cl30": 2.08, "Si28–Cl31": 2.06}, "bader_charge_e": -1.39, "bader_charges_e": {"C1": -0.01, "C5": 0.01, "N6": -1.38, "C7": 0.32, "C9": 0.01, "C13": 0.0, "N17": -1.42, "C18": 0.31, "C20": -0.0, "C24": 0.02, "Si28": 2.88, "Cl29": -0.73, "Cl30": -0.73, "Cl31": -0.73}, "work_function_eV": {"clean": 5.02, "with_it": 4.19}, "d_band_centre_of_the_bonded_atoms_when_clean_eV": -1.77, "largest_move_of_a_slab_atom_Å": 0.39}}, "notes": ["SiCl3N(C(CH3)(NCH(CH3)2))(CH(CH3)2)* is taken as it lands from the gas, with no full bond from its Si to the slab. A form with one may be much lower, and may be the one in which it lands on another face.", "Whatever has over nine atoms other than H is in a wider cell than the rest. Each energy is taken against its own cell's clean slab.", "In RPBE the reactant lies above the free molecule at this structure, so that method's rates here mean little."], "run_times": ["a search for a fragment's poses with the learned potential PET-MAD (151 atoms): 3,042 s on 16 vCPUs (Intel Xeon).", "a search for a step's saddles with the learned potential PET-MAD (151 atoms): 7,729 s on 16 vCPUs (Intel Xeon).", "rev-vdW-DF2 search for a saddle and its ends in our DFT code, with the learned potential PET-MAD choosing the steps (151 atoms): 11,997 s on 16 vCPUs (Intel Xeon).", "rev-vdW-DF2 relaxation of a slab in our DFT code (120 atoms): 128 s on 16 vCPUs (Intel Xeon).", "rev-vdW-DF2 single point on a slab in our DFT code, with a search for lower electronic states, 3 runs (120 to 151 atoms): 95 to 746 s each on 16 vCPUs (AMD EPYC, Intel Xeon).", "r²SCAN+rVV10 single point on a slab in our DFT code, with a search for lower electronic states, 2 runs (120 to 151 atoms): 472 to 762 s each on 16 vCPUs (Intel Xeon).", "optB88-vdW single point on a slab in our DFT code, with a search for lower electronic states, 2 runs (120 to 151 atoms): 124 to 187 s each on 16 vCPUs (AMD EPYC).", "RPBE single point on a slab in our DFT code, with a search for lower electronic states, 2 runs (120 to 151 atoms): 88 to 119 s each on 16 vCPUs (AMD EPYC, Intel Xeon).", "searches for saddles and their ends with a learned potential, and not DFT (151 atoms): 22 s on one shared H100.", "rev-vdW-DF2 relaxation of a held top in our DFT code, with the learned potential PET-MAD choosing the steps (151 atoms): 152 s on 16 vCPUs (AMD EPYC).", "rev-vdW-DF2 force constants of an adsorbate by finite differences in our DFT code, 6 runs (151 atoms): 832 to 3,464 s each on 16 vCPUs (AMD EPYC, Intel Xeon)."]}